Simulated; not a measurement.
{"formula": "Ce2Fe2O3S2", "space_group": "I4/mmm", "property": "Bader charges", "method": {"name": "r²SCAN, with Bader's analysis of the density", "program": "our DFT code", "known_error": "In our tests on over 100 crystals, our DFT code's and VASP's mean charges of an element differed by 0.01 e in the median, and by about 0.3 e at most, in perchlorates, where our DFT code's match a calculation with all the electrons."}, "notes": ["Sites are numbered by element in the order of the structure's list, and are given only where an element's atoms differ by 0.05 e or more.", "A Bader charge is not an oxidation state: in a salt it's usually smaller, and in an alloy it also counts how the atoms share the space.", "Our own script averages the atoms' charges, and gives any maximum of the density on a bond between two like atoms of a non-metal or metalloid to those atoms.", "Electrons between the atoms, as in an electride, count as an atom's unless the density has a maximum there.", "The remaining notes are on the crystal's structure and ground state.", "r²SCAN leaves the 4f electron of trivalent Ce at the Fermi level, which can make an insulator a metal. A partly filled 4f shell has several states in r²SCAN, and a calculation can end in one that is up to 0.1 eV per atom above the lowest.", "Without a U, r²SCAN can turn an insulating oxide or halide with moments into a metal.", "r²SCAN can give a metal moments that are too large, or that the real one lacks, and can choose the wrong order.", "r²SCAN puts the magnetic metals Cr, Fe and Co too low in energy beside many of their compounds, so this crystal's energy above the hull may be too high."], "caution": "The crystal's structure or ground state is in some doubt; see the notes after the results.", "structure": {"cell": {"a": 3.996, "c": 17.335}, "sites": [["Ce", "4e", 0, 0, 0.1792], ["Fe", "4c", 0, 0.5, 0], ["O", "2a", 0, 0, 0], ["O", "4d", 0, 0.5, 0.25], ["S", "4e", 0, 0, 0.4042]], "relaxed_in": "r²SCAN", "starting_structure": "a calculated one from the Materials Project"}, "values": {"mean_charges_e": {"Ce": 2.1, "Fe": 1.15, "O": -1.32, "S": -1.27}, "charges_of_unlike_sites_e": {"O1": -1.37, "O2": -1.3}, "mean_basin_volumes_Å3": {"Ce": 17.7, "Fe": 10.2, "O": 12.0, "S": 23.4}}, "ground_state": {"method": "r²SCAN", "program": "our DFT code", "energy_above_hull_meV_per_atom": 67, "magnetic_order": "ferrimagnetic"}, "notes_on_the_results": {"notes": ["The remaining notes are on the crystal's structure and ground state.", "A distortion to a lower symmetry shifts atoms by up to 0.04 Å, which is averaged out in the structure that is given."]}, "run_times": {"this_property": ["Our DFT code, r²SCAN single point with Bader charges (18 atoms, 405 k-points, spin-polarised): 4.6 min on 16 vCPUs (AMD EPYC)."]}}